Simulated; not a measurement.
{"formula": "PuO(AsO4)", "space_group": "C2/c", "property": "refractive index and optical absorption", "method": {"name": "r²SCAN by independent particles, moved to HSE06's gap, without excitons, local fields, phonons or spin–orbit coupling", "program": "dft", "known_error": "We have no test on magnets, and in our tests on 54 other crystals with direct gaps over 1.2 eV, it missed the refractive index measured below the gap by 3% on average."}, "notes": ["Spin–orbit coupling, which is left out, splits a partly filled f shell, and may change the gap and this spectrum markedly.", "The onsets share the error of HSE06's gap. We have no test on such magnets, and in our tests on four magnetic dioxides of actinides HSE06 missed the measured gap by 0.3 eV on average.", "Coordinates of k are in the reciprocal axes of the conventional cell.", "The remaining notes are on the crystal's structure and ground state.", "A partly filled 5f shell has several states in r²SCAN, and a calculation can end in one that is up to 0.1 eV per atom above the lowest, with another gap and another ranking of the magnetic orders.", "r²SCAN puts the filled 5f levels of plutonium too high and the empty ones too low, so the real gap may be much wider than r²SCAN's, as it was by 1.5 to 2 eV in our tests of three dioxides.", "r²SCAN can choose the wrong magnetic order, or give one to a crystal that really has none."], "caution": "The crystal's structure or ground state is in some doubt; see the notes after the results.", "values": {"refractive_index_at_long_wavelengths": 1.99, "electronic_permittivity": 3.95, "refractive_index_at_589_nm": 2.06, "refractive_index_at_589_nm_by_polarisation": {"along b": 1.97, "nearly perpendicular to the bc plane": 1.98, "at 3° from c": 2.23}, "birefringence_at_long_wavelengths": 0.223, "birefringence_at_589_nm": 0.257, "abbe_number": 16, "onset_of_direct_absorption_at_1_per_μm_eV": 3.19, "onset_above_band_gap_eV": 0.32, "onset_of_direct_absorption_at_10_per_μm_eV": 3.82, "direct_absorption_at_589_nm_per_μm": 0, "efficiency_of_an_ideal_solar_cell_0.5_μm_thick_by_direct_absorption_percent": 3.0}, "structure": {"cell": {"a": 8.17, "b": 7.784, "c": 7.961, "beta": 120.14}, "sites": [["Pu", "4a", 0, 0, 0], ["As", "4e", 0, 0.3907, 0.25], ["O", "4e", 0, 0.941, 0.25], ["O", "8f", -0.0151, 0.2674, 0.0672], ["O", "8f", 0.192, 0.5171, 0.3375]], "relaxed_in": "r²SCAN", "starting_structure": "a calculated one from the Alexandria database"}, "ground_state": {"method": "r²SCAN", "program": "dft", "energy_above_hull_meV_per_atom": 35, "magnetic_order": "antiferromagnetic"}, "notes_on_the_results": {"notes": ["Every transition is moved up by 1.70 eV, which makes the least direct gap 2.99 eV, as in HSE06. The band gap in HSE06 is 2.87 eV, and without phonons nothing is absorbed between the two.", "The transition across r²SCAN's least direct gap, at the zone-boundary point k = (0.5, 0.5, −0.5), is forbidden or nearly so: its Kane energy 2|p|²/m is under 0.01 eV. No transition at that point up to 3.0 eV higher has a mean Kane energy of 1 eV.", "The polarisations' onsets lie close together: their spread, from where one reaches 1 per μm to where all do, is 0.02 eV.", "Up to 10 eV, the mean ε₂, smoothed by 0.1 eV, has 5 peaks, of which the lowest in energy and the most prominent are 0.60 at 3.3 eV, 3.4 at 6.3 eV, 3.0 at 7.8 eV and 3.7 at 9.3 eV.", "Sunlight (AM1.5G) offers 2.6 mA/cm² above the band gap of 2.87 eV, of which a film 500 nm thick on a mirror, with no reflection at its front, absorbs 1.3 by direct transitions. With only the radiative loss of a perfect absorber with that gap, a film's efficiency would be 3.0%. That is as uncertain as the absorption near the edge.", "The shift exceeds the gap that it corrects, so the strength of the absorption near the edge is uncertain. Where that absorption is strong, the index is uncertain too, even at long wavelengths. In a magnet one shift for all transitions is crude, and those within an ion's own shell, which colour many such crystals, are missing. Local fields, which are strong in a molecule or a molecular ion, would lower the index most along its bonds, and can halve the birefringence. With Pu, spin–orbit coupling could lower the edge by anything from almost nothing to about 1.2 eV, and no value from this spectrum is corrected for that. If p, d or f levels of Pu form a band edge, spin–orbit coupling mixes them, which can brighten a weak or forbidden transition, though not one that parity forbids. r²SCAN misplaces the f levels of Pu, so the transitions from or to them are unreliable.", "The remaining notes are on the crystal's structure and ground state.", "The ground state's moments on plutonium are the spins alone, without the orbital moments that spin–orbit coupling brings. The real moments on plutonium, and their order, may be quite different, or they may vanish."]}, "run_times": {"this_property": ["HSE06 single point with band energies, 2 runs (14 atoms, 32 k-points, spin-polarised): 5.3 min (bands at 5 k-points) and 7.1 min (bands at 3 k-points) on 16 vCPUs (Intel Xeon).", "PBEsol+U single point, 2 runs (14 atoms, 12 k-points, spin-polarised): 14 to 17 s each on 4 vCPUs.", "PBEsol+U search for the lowest filling of the orbitals (14 atoms, 12 k-points, spin-polarised, light settings): 30 s on 4 vCPUs (AMD EPYC).", "r²SCAN single point with independent-particle optics, 2 runs (14 atoms, 180 k-points, spin-polarised): 2.1 min (1 k-point for the optics, 43 empty bands) and 22 min (70 empty bands, k·p interpolation between the k-points) on 16 vCPUs (Intel Xeon).", "Together these used 9.7 vCPU-hours."]}}